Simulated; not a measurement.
{"formula": "YCoZn", "space_group": "Pnma", "property": "plasma frequency and Fermi velocity", "method": {"name": "r²SCAN", "program": "The DFT code and BoltzTraP2 26.3.1", "known_error": "In our tests on 28 metals, its plasma frequencies missed the measured ones by 13% in the median and were mostly too high, most of all in the magnets Fe and FeSn, at 1.7 and 2.6 times the measured."}, "notes": ["BoltzTraP2 interpolated the bands from 168 irreducible k-points. The sums over the Fermi surface are at 300 K, without spin–orbit coupling. The plasma frequency is Drude's, unscreened. All electrons are taken to have one mean free path λ, which isn't calculated. Correlations that make electrons heavier are left out.", "These are the figures of the magnetic order that is given, and can change much with that order.", "The remaining notes are on the crystal's structure and ground state.", "r²SCAN puts the magnetic metals Cr, Fe and Co too low in energy beside many of their compounds, so one that has been made can seem unstable, most of all where that element is among its competing phases.", "r²SCAN can give a metal moments that are too large, or that the real one lacks, and can choose the wrong order."], "structure": {"cell": {"a": 6.895, "b": 3.838, "c": 8.162}, "sites": [["Y", "4c", 0.0386, 0.25, 0.1819], ["Co", "4c", 0.2633, 0.25, 0.8801], ["Zn", "4c", 0.1354, 0.25, 0.5596]], "relaxed_in": "r²SCAN", "starting_structure": "a guess, made by putting other elements into another crystal's structure, and relaxing or resizing it with learned potentials"}, "values": {"plasma_frequency_eV": 2.55, "rms_fermi_velocity_1e5_m_per_s": 2.53, "resistivity_times_mean_free_path_1e-16_ohm_m2": 20.5, "lowest_plasma_frequency_eV": 2.09, "highest_plasma_frequency_eV": 3.02, "resistivity_times_mean_free_path_along_best_axis_1e-16_ohm_m2": 14.6, "resistivity_times_mean_free_path_along_worst_axis_1e-16_ohm_m2": 32.3}, "ground_state": {"method": "r²SCAN", "program": "dft", "energy_above_hull_meV_per_atom": 128, "magnetic_order": "antiferromagnetic"}, "notes_on_the_results": {"notes": ["The plasma frequency is 3.02 eV along b, 2.45 along a and 2.09 along c, with a root mean square of 2.55. On their own k-mesh, these sums have 0.70 states per eV and atom at the Fermi level.", "The resistivity times λ is 14.6 × 10⁻¹⁶ Ω m² along b, 21.4 along a and 32.3 along c, with a harmonic mean of 20.5."]}, "run_times": {"this_property": ["r²SCAN single point with band energies, 3 runs (12 atoms, 396 k-points, spin-polarised): from 39 s (bands at 75 k-points) to 94 s (bands at 320 k-points) on 16 vCPUs, summing to 3.0 min.", "BoltzTraP2, band interpolation and Boltzmann transport, 2 runs (12 atoms, 14 bands): 3 s (75 irreducible k-points) and 4 s (168 irreducible k-points) on 4 vCPUs (Intel Xeon).", "Together these used 49 vCPU-minutes."]}}